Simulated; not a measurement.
{"formula": "Ag2HgI4", "space_group": "I-4", "property": "surface energy and band edges", "of": {"face": "(1 0 3)", "terminations": ["half a plane of Ag, with I at 0.26 Å and Ag at 0.88 Å beneath it as cut", "half a plane of Ag, with I at 0.26 Å and Hg at 0.88 Å beneath it as cut"]}, "method": {"name": "r²SCAN+rVV10 on a slab", "program": "dft"}, "notes": ["The cut leaves half of one plane on each side, and a face that ends in a whole plane can have very different values.", "The cut breaks 4.1 Ag–I (2.82 to 2.83 Å) and 1.4 Hg–I (2.82 Å) bonds per nm², for the two new faces together.", "The slab's two sides differ, so its energy and stress are their means, and any pair of numbers is in the order of the terminations.", "The slab is bare and stoichiometric. A learned potential (PET-OMat) chose its cut.", "The values leave out spin–orbit coupling.", "The remaining notes are on the crystal's structure and ground state.", "r²SCAN+rVV10 puts Cu's and Ag's filled d levels too high, so such a compound's gap is typically 1 to 2 eV too narrow, and can close.", "With spin–orbit coupling a gap in r²SCAN+rVV10 is usually too narrow, so it needn't be nearer the real one than the gap without."], "caution": "Some of these results are doubtful; see the notes after them.", "values": {"mean_surface_energy_J_per_m2": null, "ionisation_energy_eV": null, "electron_affinity_eV": null}, "structure": {"cell": {"a": 6.344, "c": 12.636}, "sites": [["Ag", "2a", 0, 0, 0], ["Ag", "2c", 0, 0.5, 0.25], ["Hg", "2b", 0, 0, 0.5], ["I", "8g", 0.23, 0.2703, 0.635]], "relaxed_in": "r²SCAN+rVV10", "starting_structure": "a measured one from the Crystallography Open Database", "slab": {"atoms": 84, "thickness_A": 21.1, "surface_cell": {"a": 6.34, "b": 22.85, "gamma": 90.0}}}, "ground_state": {"method": "r²SCAN+rVV10", "program": "dft", "energy_above_hull_meV_per_atom": 5, "magnetic_order": "none"}, "notes_on_the_results": {"notes": ["As cut, the slab has an electric field inside, from a polar cut or from charge that passes between its sides, and it wasn't relaxed. Another termination of this face needn't have one. Such a field tilts a slab's levels, and makes its energy depend on its thickness. So its figures are unreliable, and none is given as a value."], "on_the_method": {"known_error": "None applies, since it gives no value."}}, "run_times": {"this_property": ["The learned potential PET-OMat, first guess at the structure, which DFT may not use (7 atoms): 14 s on 4 vCPUs (AMD EPYC).", "The learned potential PET-OMat, screening and relaxations of candidate slabs, 5 runs (at most 128 atoms): from 40 s (1 face) to 5.6 min (14 faces) on 16 vCPUs, summing to 9.3 min.", "r²SCAN+rVV10 relaxation in a fixed cell, 8 runs (cell with vacuum): from 30 s (28 atoms, 4 k-points, 9 steps) to 2.8 min (70 atoms, 4 k-points, 9 steps) on 16 vCPUs, summing to 12 min.", "r²SCAN+rVV10 single point, 23 runs: from 13 s (28 atoms, 9 k-points, cell with vacuum) to 6.6 min (84 atoms, 27 k-points, cell with vacuum) on 16 vCPUs, summing to 31 min.", "r²SCAN+rVV10 single point, 7 runs: from 14 s (7 atoms, 60 k-points) to 43 s (14 atoms, 36 k-points) on 4 vCPUs, summing to 3.0 min.", "r²SCAN+rVV10 single point with band energies, 4 runs (cell with vacuum): from 77 s (42 atoms, 9 k-points, bands at 20 k-points) to 4.6 min (56 atoms, 8 k-points, bands at 17 k-points) on 16 vCPUs, summing to 13 min.", "r²SCAN+rVV10 single point with band energies, 2 runs (7 atoms, bands at 1 k-point): 7 s (32 k-points) and 8 s (4×4×4 k-mesh) on 4 vCPUs (Intel Xeon).", "HSE06 single point with band energies (7 atoms, 4×4×4 k-mesh, bands at 2 k-points): 48 s on 16 vCPUs (AMD EPYC).", "HSE06 single point, 3 runs (cell with vacuum): from 64 s (35 atoms, 2 k-points) to 2.1 min (28 atoms, 4 k-points) on 16 vCPUs, summing to 4.8 min.", "Together these used 19 vCPU-hours.", "These runs were for 8 cuts of its faces together."]}}